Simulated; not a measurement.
{"formula": "CrV2O5", "space_group": "Cc", "property": "orbital make-up of the electronic states", "method": {"name": "r²SCAN+U (U = 1 eV on Cr and 1 eV on V), with Löwdin's projections of the states", "program": "our DFT code", "known_error": "In our tests on eleven compounds of Cr to Ni, VASP's U, which acts on other orbitals than our DFT code's, gave the d states 1 to 9 points more of the valence edge, in one made the lowest empty state another band's, and moved the d states' centre up by up to 0.4 eV and the anion's p down by up to 0.6 in the five where those were compared, while another choice of orbitals often changes a share by 10 to 60% of itself."}, "notes": ["Our DFT code projects the states on free atoms' orbitals, made orthogonal by Löwdin's method, and our own script averages over energy, so counts and shares are approximate.", "A shell's centre is the mean energy of the middle 80% of its filled states, over all its element's atoms, and its marks are the means around their 10% and 90% points. Its count includes its share of the bonds, so a formally empty shell has one too.", "What a shell has below the lowest energy that is counted, as in the 2s bands of N, O and F, is left out, so its count can be short.", "Energies are from the valence-band top, and states are counted down to −12 eV. A shell may have gaps between its marks, so its centre is a mean and needn't be a level. Weight in a distant band can pull a mark far out, and the centre too.", "The U lowers the filled states of the shell that it acts on and raises the empty ones, so these figures depend on its size.", "The shares of the highest filled and the lowest empty state are means over any states that are degenerate with them. Those within 0.3 eV can differ, since a flatter band nearby can outweigh that state.", "The rest of the states lies in shells that aren't named, such as most elements' outer s, or in no orbital, as between the atoms. Most metals' empty p shells aren't projected on, so their neighbours' counts and shares take in part of that weight.", "The remaining notes are on the crystal's structure and ground state.", "In our tests on oxides, the gap in r²SCAN with a U missed measured ones by 0.5 eV on average, and was about as often too wide as too narrow.", "r²SCAN+U can choose the wrong magnetic order, or give one to a crystal that really has none.", "With a U, an order of the d orbitals can distort a crystal far more than it really does."], "caution": "The crystal's structure or ground state is in some doubt; see the notes after the results.", "structure": {"cell": {"a": 10.005, "b": 5.05, "c": 6.926, "beta": 111.8}, "sites": [["Cr", "4a", 0, 0.0058, 0], ["V", "4a", 0.1311, 0.4931, 0.7244], ["V", "4a", 0.3659, 0.0012, 0.7731], ["O", "4a", 0.0001, 0.1999, 0.7453], ["O", "4a", 0.0776, 0.3398, 0.4437], ["O", "4a", 0.1855, 0.1605, 0.1575], ["O", "4a", 0.302, 0.3584, 0.8359], ["O", "4a", 0.4195, 0.1576, 0.5533]], "relaxed_in": "r²SCAN+U (U = 1 eV on Cr and 1 eV on V)", "starting_structure": "a calculated one from the Open Quantum Materials Database"}, "values": {"filled_shells": {"Cr 3d": {"electrons_per_atom": 4.1, "centre_eV": -3.22, "lower_mark_eV": -6.4, "upper_mark_eV": -1.2}, "V 3d": {"electrons_per_atom": 3.0, "centre_eV": -3.3, "lower_mark_eV": -6.6, "upper_mark_eV": -0.3}, "O 2p": {"electrons_per_atom": 5.0, "centre_eV": -4.7, "lower_mark_eV": -6.7, "upper_mark_eV": -2.6}}, "shares_within_0.3_eV_of_the_valence_band_top_percent": {"V 3d": 71, "O 2p": 20, "Cr 3d": 6, "the rest": 3}, "shares_within_0.3_eV_of_the_conduction_band_bottom_percent": {"V 3d": 76, "O 2p": 15, "Cr 3d": 6, "the rest": 3}, "shares_of_the_highest_filled_state_percent": {"V 3d": 71, "O 2p": 22, "Cr 3d": 5, "the rest": 2}, "shares_of_the_lowest_empty_state_percent": {"V 3d": 70, "Cr 3d": 15, "O 2p": 10, "the rest": 4}, "other_spins_edge_below_the_valence_band_top_eV": 2.39, "other_spins_edge_above_the_conduction_band_bottom_eV": 0.89, "top_and_bottom_have_opposite_spins": false}, "ground_state": {"method": "r²SCAN+U", "program": "our DFT code", "energy_above_hull_meV_per_atom": 0, "magnetic_order": "ferromagnetic"}, "notes_on_the_results": {"notes": ["The remaining notes are on the crystal's structure and ground state.", "The crystal's relaxation began in space group C2/c with 16 atoms in the primitive cell, and didn't keep that symmetry.", "The electrons with a U may settle in several states, and this is the lowest that a search found in this cell."]}, "run_times": {"this_property": ["Our DFT code, r²SCAN+U single point with density of states (16 atoms, 245 k-points, 1,521-point k-mesh for the density of states, spin-polarised): 2.5 min on 16 vCPUs (AMD EPYC)."]}}